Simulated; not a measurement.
{"material": "amorphous Al₀.₆P₀.₄O₁.₉ on GaN", "family": "amorphous insulators on GaN and silicon carbide", "design": {"channel": "GaN", "host": "Al", "guest": "P", "share": 0.4, "nitrogen": 0}, "what": "one periodic stack of amorphous Al₀.₆P₀.₄O₁.₉ and GaN(0001), with two interfaces", "formula": "Al25Ga120H18N120O89P17", "method": "Quenched from the melt with the learned potential PET-MAD, and partly relaxed in r²SCAN with the channel's inner planes held. The barriers use this stack's line-up, HSE06 edges for the channel, and dielectric-dependent PBE0 edges for the vibrating glass. The channel is two mirrored halves, whose backs are capped with hydrogen and face each other across a gap.", "check_against_measurements": {"summary": "Barriers for holes were compared with 18 photoemission values from three groups, mostly of simple oxides on GaN. A change of insulator within one group's values was 0.63 eV off, against 1.03 eV for predicting no change, but among the metal oxides alone it was hardly better than predicting no change. Barriers for electrons failed the same check (1.6 eV off, no better than no change), and oxynitrides, the interface's own dipole and the other properties are unchecked.", "properties": {"barrier for holes": {"bar": "missed, with an error in a change of 0.63 eV, where 0.5 was allowed and predicting no change gives 1.03", "least_change_taken_as_resolved": "0.65 eV"}}, "failed": {"barrier for electrons": "an error in a change of 1.63 eV, against a bar of 0.50 and 1.60 for predicting no change"}}, "known_limit": "Against 12 measured cases on GaN and SiC, ten of this method's conduction edges were within about 0.8 eV, as often high as low. MgO's was about 3 eV too low, and that of an oxide of Al and Ti 1.5 eV too high. So a change in the barrier for electrons between insulators was no better than predicting none.", "caveats": ["By our own rule, a cell is partly crystallised if its cations' strongest Bragg peak is over half a perfect crystal's. Glassy ones have 0.15 to 0.4 of it, and some lie between.", "The hybrid's gaps of these glasses can miss those of real films by about 2 eV either way. Silica's is 9.9 eV against a measured 8.9 (Afanas'ev and Stesmans, 2000), and MgO's barriers on GaN are 2.3 eV for holes and 0.1 for electrons, against a measured 1.2 and 2.8 (Supardan and colleagues, 2019)."], "against_photoemission": "This very pair wasn't compared. In the check's Al₂O₃ on GaN, the insulator's conduction edge over the channel's valence edge is 0.13 eV above the median of 3 series of measurements (whose values span 0.8 eV), and the barrier for holes is within 0.1 eV of the median of 2 series of measurements (whose values span 0.8 eV). In the check's Al₀.₆₄Ti₀.₃₆O₁.₆₈ on GaN, the insulator's conduction edge over the channel's valence edge is 1.55 eV above one group's measured value, and the barrier for holes is 0.66 eV above one group's measured value. This design may miss by another amount.", "quench_ps": 13.8, "partly_crystallised": false, "strongest_bragg_peak_of_the_cations": 0.186, "barriers_ev": {"electrons": 4.2, "holes": 1.268}, "r2scan_gap_at_one_k_point_ev": 1.691, "largest_force_left_ev_angstrom": 0.087, "structure_from_learned_potential": {"lattice_angstrom": [[9.567, 5.524, 0.0], [-9.567, 5.524, 0.0], [0.0, 0.0, 47.92]], "sites_fractional": [["Ga", 0.0046, 0.5134, 0.5849], ["Ga", 0.1697, 0.8432, 0.5846], ["Ga", 0.9972, 0.0032, 0.5867], ["Ga", 0.1719, 0.3308, 0.5863], ["Ga", 0.3315, 0.661, 0.5821], ["Ga", 0.3188, 0.1456, 0.5845], ["Ga", 0.4932, 0.4902, 0.5876], ["Ga", 0.6554, 0.8262, 0.5872], ["Ga", 0.5069, 0.0062, 0.5837], ["Ga", 0.6645, 0.3345, 0.5829], ["Ga", 0.8291, 0.6657, 0.5852], ["Ga", 0.8342, 0.1669, 0.5858], ["N", 0.1715, 0.6742, 0.5708], ["N", 0.3416, 0.9973, 0.5695], ["N", 0.1626, 0.1622, 0.5712], ["N", 0.3323, 0.4932, 0.5707], ["N", 0.4979, 0.8343, 0.572], ["N", 0.4902, 0.3209, 0.5727], ["N", 0.6609, 0.663, 0.5735], ["N", 0.8242, 0.9941, 0.5733], ["N", 0.6723, 0.1711, 0.5706], ["N", 0.8326, 0.5014, 0.5716], ["N", 0.9955, 0.834, 0.5729], ["N", 0.0041, 0.3391, 0.5751], ["Ga", 0.1677, 0.6682, 0.5305], ["Ga", 0.3347, 0.9999, 0.53], ["Ga", 0.1661, 0.166, 0.531], ["Ga", 0.3334, 0.4979, 0.5308], ["Ga", 0.5004, 0.8341, 0.5311], ["Ga", 0.4979, 0.3317, 0.5316], ["Ga", 0.6653, 0.6662, 0.5321], ["Ga", 0.8317, 0.9986, 0.532], ["Ga", 0.6674, 0.1671, 0.5306], ["Ga", 0.8335, 0.5005, 0.5309], ["Ga", 0.9993, 0.8339, 0.5317], ["Ga", 0.001, 0.3342, 0.5323], ["N", 0.0, 0.5, 0.518], ["N", 0.1667, 0.8333, 0.518], ["N", 0.0, 0.0, 0.518], ["N", 0.1667, 0.3333, 0.518], ["N", 0.3333, 0.6667, 0.518], ["N", 0.3333, 0.1667, 0.518], ["N", 0.5, 0.5, 0.518], ["N", 0.6667, 0.8333, 0.518], ["N", 0.5, 0.0, 0.518], ["N", 0.6667, 0.3333, 0.518], ["N", 0.8333, 0.6667, 0.518], ["N", 0.8333, 0.1667, 0.518], ["Ga", 0.0, 0.5, 0.4771], ["Ga", 0.1667, 0.8333, 0.4771], ["Ga", 0.0, 0.0, 0.4771], ["Ga", 0.1667, 0.3333, 0.4771], ["Ga", 0.3333, 0.6667, 0.4771], ["Ga", 0.3333, 0.1667, 0.4771], ["Ga", 0.5, 0.5, 0.4771], ["Ga", 0.6667, 0.8333, 0.4771], ["Ga", 0.5, 0.0, 0.4771], ["Ga", 0.6667, 0.3333, 0.4771], ["Ga", 0.8333, 0.6667, 0.4771], ["Ga", 0.8333, 0.1667, 0.4771], ["N", 0.1667, 0.6667, 0.4638], ["N", 0.3333, 1.0, 0.4638], ["N", 0.1667, 0.1667, 0.4638], ["N", 0.3333, 0.5, 0.4638], ["N", 0.5, 0.8333, 0.4638], ["N", 0.5, 0.3333, 0.4638], ["N", 0.6667, 0.6667, 0.4638], ["N", 0.8333, 1.0, 0.4638], ["N", 0.6667, 0.1667, 0.4638], ["N", 0.8333, 0.5, 0.4638], ["N", 0.0, 0.8333, 0.4638], ["N", 1.0, 0.3333, 0.4638], ["Ga", 0.1667, 0.6667, 0.4229], ["Ga", 0.3333, 1.0, 0.4229], ["Ga", 0.1667, 0.1667, 0.4229], ["Ga", 0.3333, 0.5, 0.4229], ["Ga", 0.5, 0.8333, 0.4229], ["Ga", 0.5, 0.3333, 0.4229], ["Ga", 0.6667, 0.6667, 0.4229], ["Ga", 0.8333, 1.0, 0.4229], ["Ga", 0.6667, 0.1667, 0.4229], ["Ga", 0.8333, 0.5, 0.4229], ["Ga", 0.0, 0.8333, 0.4229], ["Ga", 1.0, 0.3333, 0.4229], ["N", 0.0, 0.5, 0.4096], ["N", 0.1667, 0.8333, 0.4096], ["N", 0.0, 0.0, 0.4096], ["N", 0.1667, 0.3333, 0.4096], ["N", 0.3333, 0.6667, 0.4096], ["N", 0.3333, 0.1667, 0.4096], ["N", 0.5, 0.5, 0.4096], ["N", 0.6667, 0.8333, 0.4096], ["N", 0.5, 0.0, 0.4096], ["N", 0.6667, 0.3333, 0.4096], ["N", 0.8333, 0.6667, 0.4096], ["N", 0.8333, 0.1667, 0.4096], ["Ga", 0.0, 0.5, 0.3687], ["Ga", 0.1667, 0.8333, 0.3687], ["Ga", 0.0, 0.0, 0.3687], ["Ga", 0.1667, 0.3333, 0.3687], ["Ga", 0.3333, 0.6667, 0.3687], ["Ga", 0.3333, 0.1667, 0.3687], ["Ga", 0.5, 0.5, 0.3687], ["Ga", 0.6667, 0.8333, 0.3687], ["Ga", 0.5, 0.0, 0.3687], ["Ga", 0.6667, 0.3333, 0.3687], ["Ga", 0.8333, 0.6667, 0.3687], ["Ga", 0.8333, 0.1667, 0.3687], ["N", 0.1667, 0.6667, 0.3554], ["N", 0.3333, 1.0, 0.3554], ["N", 0.1667, 0.1667, 0.3554], ["N", 0.3333, 0.5, 0.3554], ["N", 0.5, 0.8333, 0.3554], ["N", 0.5, 0.3333, 0.3554], ["N", 0.6667, 0.6667, 0.3554], ["N", 0.8333, 1.0, 0.3554], ["N", 0.6667, 0.1667, 0.3554], ["N", 0.8333, 0.5, 0.3554], ["N", 0.0, 0.8333, 0.3554], ["N", 1.0, 0.3333, 0.3554], ["H", 0.3333, 1.0, 0.3341], ["H", 0.1667, 0.1667, 0.3341], ["H", 0.3333, 0.5, 0.3341], ["H", 0.5, 0.8333, 0.3341], ["H", 0.6667, 0.6667, 0.3341], ["H", 0.6667, 0.1667, 0.3341], ["H", 0.8333, 0.5, 0.3341], ["H", 0.0, 0.8333, 0.3341], ["H", 1.0, 0.3333, 0.3341], ["Ga", 0.0067, 0.5143, 0.9999], ["Ga", 0.168, 0.838, 0.9988], ["Ga", 0.002, 0.9913, 0.9965], ["Ga", 0.1634, 0.3302, 0.0026], ["Ga", 0.3367, 0.6703, 0.0015], ["Ga", 0.3357, 0.1746, 0.0009], ["Ga", 0.5114, 0.5083, 0.0042], ["Ga", 0.6837, 0.8407, 0.9998], ["Ga", 0.5066, 0.0035, 0.9973], ["Ga", 0.666, 0.3396, 0.0014], ["Ga", 0.8115, 0.671, 0.9969], ["Ga", 0.837, 0.1761, 0.0035], ["N", 0.1724, 0.6741, 0.0149], ["N", 0.3386, 0.0056, 0.0112], ["N", 0.1662, 0.167, 0.014], ["N", 0.3345, 0.4989, 0.0123], ["N", 0.5094, 0.838, 0.0115], ["N", 0.5008, 0.3345, 0.0158], ["N", 0.6661, 0.6781, 0.0176], ["N", 0.8446, 0.0124, 0.0125], ["N", 0.669, 0.1728, 0.0139], ["N", 0.8346, 0.5088, 0.011], ["N", 0.9957, 0.8256, 0.0121], ["N", 0.0047, 0.3449, 0.0136], ["Ga", 0.167, 0.668, 0.0546], ["Ga", 0.334, 0.0003, 0.0531], ["Ga", 0.1661, 0.1654, 0.0543], ["Ga", 0.3337, 0.5001, 0.0543], ["Ga", 0.5025, 0.8346, 0.0533], ["Ga", 0.4998, 0.3325, 0.0554], ["Ga", 0.6682, 0.6686, 0.0562], ["Ga", 0.8355, 0.0007, 0.0539], ["Ga", 0.6658, 0.167, 0.0544], ["Ga", 0.8338, 0.5025, 0.0531], ["Ga", 0.9992, 0.8318, 0.0529], ["Ga", 0.0009, 0.3357, 0.0548], ["N", 0.0, 0.5, 0.0676], ["N", 0.1667, 0.8333, 0.0676], ["N", 0.0, 0.0, 0.0676], ["N", 0.1667, 0.3333, 0.0676], ["N", 0.3333, 0.6667, 0.0676], ["N", 0.3333, 0.1667, 0.0676], ["N", 0.5, 0.5, 0.0676], ["N", 0.6667, 0.8333, 0.0676], ["N", 0.5, 0.0, 0.0676], ["N", 0.6667, 0.3333, 0.0676], ["N", 0.8333, 0.6667, 0.0676], ["N", 0.8333, 0.1667, 0.0676], ["Ga", 0.0, 0.5, 0.1084], ["Ga", 0.1667, 0.8333, 0.1084], ["Ga", 0.0, 0.0, 0.1084], ["Ga", 0.1667, 0.3333, 0.1084], ["Ga", 0.3333, 0.6667, 0.1084], ["Ga", 0.3333, 0.1667, 0.1084], ["Ga", 0.5, 0.5, 0.1084], ["Ga", 0.6667, 0.8333, 0.1084], ["Ga", 0.5, 0.0, 0.1084], ["Ga", 0.6667, 0.3333, 0.1084], ["Ga", 0.8333, 0.6667, 0.1084], ["Ga", 0.8333, 0.1667, 0.1084], ["N", 0.1667, 0.6667, 0.1218], ["N", 0.3333, 1.0, 0.1218], ["N", 0.1667, 0.1667, 0.1218], ["N", 0.3333, 0.5, 0.1218], ["N", 0.5, 0.8333, 0.1218], ["N", 0.5, 0.3333, 0.1218], ["N", 0.6667, 0.6667, 0.1218], ["N", 0.8333, 1.0, 0.1218], ["N", 0.6667, 0.1667, 0.1218], ["N", 0.8333, 0.5, 0.1218], ["N", 0.0, 0.8333, 0.1218], ["N", 1.0, 0.3333, 0.1218], ["Ga", 0.1667, 0.6667, 0.1626], ["Ga", 0.3333, 1.0, 0.1626], ["Ga", 0.1667, 0.1667, 0.1626], ["Ga", 0.3333, 0.5, 0.1626], ["Ga", 0.5, 0.8333, 0.1626], ["Ga", 0.5, 0.3333, 0.1626], ["Ga", 0.6667, 0.6667, 0.1626], ["Ga", 0.8333, 1.0, 0.1626], ["Ga", 0.6667, 0.1667, 0.1626], ["Ga", 0.8333, 0.5, 0.1626], ["Ga", 0.0, 0.8333, 0.1626], ["Ga", 1.0, 0.3333, 0.1626], ["N", 0.0, 0.5, 0.176], ["N", 0.1667, 0.8333, 0.176], ["N", 0.0, 0.0, 0.176], ["N", 0.1667, 0.3333, 0.176], ["N", 0.3333, 0.6667, 0.176], ["N", 0.3333, 0.1667, 0.176], ["N", 0.5, 0.5, 0.176], ["N", 0.6667, 0.8333, 0.176], ["N", 0.5, 0.0, 0.176], ["N", 0.6667, 0.3333, 0.176], ["N", 0.8333, 0.6667, 0.176], ["N", 0.8333, 0.1667, 0.176], ["Ga", 0.0, 0.5, 0.2168], ["Ga", 0.1667, 0.8333, 0.2168], ["Ga", 0.0, 0.0, 0.2168], ["Ga", 0.1667, 0.3333, 0.2168], ["Ga", 0.3333, 0.6667, 0.2168], ["Ga", 0.3333, 0.1667, 0.2168], ["Ga", 0.5, 0.5, 0.2168], ["Ga", 0.6667, 0.8333, 0.2168], ["Ga", 0.5, 0.0, 0.2168], ["Ga", 0.6667, 0.3333, 0.2168], ["Ga", 0.8333, 0.6667, 0.2168], ["Ga", 0.8333, 0.1667, 0.2168], ["N", 0.1667, 0.6667, 0.2301], ["N", 0.3333, 1.0, 0.2301], ["N", 0.1667, 0.1667, 0.2301], ["N", 0.3333, 0.5, 0.2301], ["N", 0.5, 0.8333, 0.2301], ["N", 0.5, 0.3333, 0.2301], ["N", 0.6667, 0.6667, 0.2301], ["N", 0.8333, 1.0, 0.2301], ["N", 0.6667, 0.1667, 0.2301], ["N", 0.8333, 0.5, 0.2301], ["N", 0.0, 0.8333, 0.2301], ["N", 1.0, 0.3333, 0.2301], ["H", 0.3333, 1.0, 0.2514], ["H", 0.1667, 0.1667, 0.2514], ["H", 0.3333, 0.5, 0.2514], ["H", 0.5, 0.8333, 0.2514], ["H", 0.6667, 0.6667, 0.2514], ["H", 0.6667, 0.1667, 0.2514], ["H", 0.8333, 0.5, 0.2514], ["H", 0.0, 0.8333, 0.2514], ["H", 1.0, 0.3333, 0.2514], ["O", 0.5618, 0.2293, 0.8293], ["O", 0.5592, 0.5966, 0.8786], ["O", 0.8751, 0.5348, 0.8272], ["P", 0.1593, 0.5694, 0.8445], ["P", 0.1869, 0.6706, 0.9513], ["Al", 0.4757, 0.0596, 0.812], ["Al", 0.3314, 0.7121, 0.8942], ["O", 0.2165, 0.1911, 0.9124], ["O", 0.4275, 0.2752, 0.7636], ["O", 0.0933, 0.4251, 0.7181], ["P", 0.7273, 0.2308, 0.8841], ["Al", 0.4008, 0.2247, 0.8352], ["O", 0.6657, 0.002, 0.7373], ["Al", 0.4995, 0.6828, 0.8569], ["O", 0.5247, 0.1149, 0.7771], ["O", 0.5883, 0.7991, 0.6251], ["O", 0.3092, 0.6134, 0.8569], ["P", 0.6718, 0.1854, 0.6339], ["Al", 0.9421, 0.7045, 0.8197], ["O", 0.3525, 0.3162, 0.6754], ["O", 0.5113, 0.8133, 0.8803], ["O", 0.8521, 0.2122, 0.8756], ["O", 0.804, 0.2841, 0.8049], ["O", 0.3059, 0.6512, 0.9636], ["O", 0.3737, 0.933, 0.7375], ["P", 0.3287, 0.2845, 0.707], ["O", 0.6235, 0.5343, 0.9731], ["O", 0.8, 0.7275, 0.8117], ["O", 0.8063, 0.8279, 0.9708], ["O", 0.6323, 0.4772, 0.6738], ["O", 0.9706, 0.0676, 0.6217], ["O", 0.3108, 0.8583, 0.8761], ["Al", 0.0473, 0.2673, 0.7005], ["O", 0.0474, 0.6263, 0.618], ["Al", 0.6937, 0.2695, 0.7761], ["Al", 0.2065, 0.7913, 0.7286], ["O", 0.0084, 0.3172, 0.9211], ["O", 0.0543, 0.7898, 0.791], ["O", 0.0291, 0.8208, 0.8498], ["O", 0.6782, 0.2231, 0.6647], ["O", 0.5097, 0.4598, 0.9215], ["O", 0.5005, 0.9235, 0.6912], ["Al", 0.4887, 0.9404, 0.8637], ["Al", 0.5356, 0.3893, 0.9517], ["O", 0.8674, 0.1712, 0.7079], ["Al", 0.7443, 0.368, 0.8303], ["O", 0.8501, 0.2234, 0.9629], ["O", 0.756, 0.2568, 0.7431], ["O", 0.0439, 0.5466, 0.9613], ["Al", 0.8123, 0.856, 0.9332], ["P", 0.2002, 0.204, 0.8809], ["Al", 0.196, 0.1626, 0.9477], ["O", 0.1707, 0.6413, 0.7455], ["O", 0.8376, 0.6564, 0.6239], ["O", 0.0351, 0.2393, 0.6636], ["O", 0.4607, 0.6209, 0.6635], ["O", 0.5614, 0.024, 0.961], ["O", 0.3141, 0.034, 0.8299], ["O", 0.7986, 0.1772, 0.6239], ["O", 0.3332, 0.9796, 0.6644], ["P", 0.0856, 0.1729, 0.6421], ["P", 0.7416, 0.818, 0.8219], ["O", 0.6351, 0.3091, 0.9621], ["O", 0.091, 0.0654, 0.8691], ["Al", 0.0224, 0.341, 0.8845], ["O", 0.2373, 0.0169, 0.7719], ["O", 0.1953, 0.2915, 0.6233], ["O", 0.1043, 0.0082, 0.965], ["P", 0.5236, 0.5967, 0.9098], ["O", 0.8981, 0.5286, 0.6601], ["Al", 0.9261, 0.0549, 0.7849], ["O", 0.05, 0.7906, 0.6539], ["P", 0.1357, 0.4898, 0.7475], ["P", 0.9574, 0.2073, 0.9435], ["Al", 0.1839, 0.9647, 0.6485], ["O", 0.3343, 0.6098, 0.6187], ["O", 0.2003, 0.6761, 0.9197], ["O", 0.6351, 0.7254, 0.9256], ["O", 0.207, 0.9891, 0.6122], ["O", 0.3629, 0.2582, 0.9636], ["O", 0.1587, 0.3145, 0.8755], ["P", 0.7953, 0.1438, 0.7361], ["P", 0.0875, 0.8979, 0.7679], ["O", 0.7417, 0.3548, 0.8681], ["P", 0.448, 0.7026, 0.6396], ["O", 0.0181, 0.1939, 0.8063], ["O", 0.2589, 0.4786, 0.7586], ["O", 0.5302, 0.5329, 0.772], ["O", 0.8066, 0.8792, 0.8509], ["Al", 0.5001, 0.8802, 0.7277], ["O", 0.0693, 0.5087, 0.8713], ["O", 0.4964, 0.9356, 0.8283], ["O", 0.1148, 0.4587, 0.8228], ["O", 0.0172, 0.4196, 0.7686], ["O", 0.1708, 0.2245, 0.7126], ["O", 0.0917, 0.2457, 0.9616], ["O", 0.3826, 0.5931, 0.9112], ["O", 0.4152, 0.429, 0.7205], ["O", 0.3654, 0.1727, 0.7164], ["Al", 0.4307, 0.5552, 0.7452], ["O", 0.3411, 0.252, 0.8667], ["O", 0.4369, 0.3631, 0.8119], ["O", 0.0796, 0.8325, 0.7389], ["O", 0.1387, 0.0876, 0.6578], ["O", 0.5362, 0.0626, 0.6225], ["O", 0.4988, 0.4623, 0.6236], ["O", 0.5887, 0.0991, 0.8793], ["Al", 0.6749, 0.1859, 0.9483], ["O", 0.2371, 0.7647, 0.6931], ["P", 0.3638, 0.8694, 0.6761], ["Al", 0.9871, 0.3284, 0.8003], ["Al", 0.7189, 0.404, 0.6608], ["O", 0.4715, 0.7175, 0.734], ["O", 0.7318, 0.2571, 0.9156], ["Al", 0.3885, 0.1033, 0.7505], ["P", 0.9571, 0.6509, 0.6397], ["O", 0.3788, 0.7929, 0.6494], ["O", 0.7686, 0.9317, 0.801], ["O", 0.6594, 0.4066, 0.7857], ["O", 0.9057, 0.8501, 0.9056], ["O", 0.6849, 0.3286, 0.6222], ["O", 0.8854, 0.0557, 0.9344], ["O", 0.1666, 0.7016, 0.8332], ["Al", 0.9472, 0.8933, 0.8713], ["Al", 0.2088, 0.8688, 0.8482], ["O", 0.9878, 0.9549, 0.7685], ["P", 0.5121, 0.3957, 0.783], ["Al", 0.4867, 0.4694, 0.6593], ["O", 0.5826, 0.7256, 0.8256], ["O", 0.1996, 0.8085, 0.9618], ["O", 0.8944, 0.1441, 0.7582]]}, "structure_after_r2scan": {"lattice_angstrom": [[9.567, 5.524, 0.0], [-9.567, 5.524, 0.0], [0.0, 0.0, 47.92]], "sites_fractional": [["Ga", 0.0043, 0.5122, 0.5851], ["Ga", 0.1702, 0.8433, 0.5848], ["Ga", 0.996, 0.0017, 0.5867], ["Ga", 0.1711, 0.3295, 0.587], ["Ga", 0.3311, 0.6601, 0.5824], ["Ga", 0.3199, 0.1455, 0.585], ["Ga", 0.4928, 0.4883, 0.5879], ["Ga", 0.655, 0.825, 0.5874], ["Ga", 0.5057, 0.005, 0.5838], ["Ga", 0.6646, 0.3335, 0.583], ["Ga", 0.8294, 0.6648, 0.5853], ["Ga", 0.8331, 0.1655, 0.5858], ["N", 0.1712, 0.6737, 0.571], ["N", 0.3413, 0.9973, 0.5693], ["N", 0.163, 0.1615, 0.5716], ["N", 0.3314, 0.4919, 0.571], ["N", 0.4976, 0.8332, 0.5721], ["N", 0.4912, 0.3205, 0.5726], ["N", 0.6607, 0.6618, 0.5737], ["N", 0.8235, 0.9933, 0.5732], ["N", 0.6716, 0.1699, 0.5706], ["N", 0.8325, 0.5005, 0.5716], ["N", 0.9959, 0.8336, 0.5729], ["N", 0.0034, 0.3377, 0.575], ["Ga", 0.1677, 0.6683, 0.5308], ["Ga", 0.3347, 0.0001, 0.53], ["Ga", 0.1663, 0.1661, 0.5313], ["Ga", 0.3332, 0.4976, 0.5311], ["Ga", 0.5003, 0.834, 0.5313], ["Ga", 0.4979, 0.3315, 0.5318], ["Ga", 0.6653, 0.666, 0.5323], ["Ga", 0.8314, 0.9984, 0.5321], ["Ga", 0.6673, 0.167, 0.5307], ["Ga", 0.8335, 0.5004, 0.531], ["Ga", 0.9993, 0.8339, 0.5318], ["Ga", 0.0011, 0.3341, 0.5325], ["N", 0.0, 0.5, 0.518], ["N", 0.1667, 0.8333, 0.518], ["N", 0.0, 0.0, 0.518], ["N", 0.1667, 0.3333, 0.518], ["N", 0.3333, 0.6667, 0.518], ["N", 0.3333, 0.1667, 0.518], ["N", 0.5, 0.5, 0.518], ["N", 0.6667, 0.8333, 0.518], ["N", 0.5, 0.0, 0.518], ["N", 0.6667, 0.3333, 0.518], ["N", 0.8333, 0.6667, 0.518], ["N", 0.8333, 0.1667, 0.518], ["Ga", 0.0, 0.5, 0.4771], ["Ga", 0.1667, 0.8333, 0.4771], ["Ga", 0.0, 0.0, 0.4771], ["Ga", 0.1667, 0.3333, 0.4771], ["Ga", 0.3333, 0.6667, 0.4771], ["Ga", 0.3333, 0.1667, 0.4771], ["Ga", 0.5, 0.5, 0.4771], ["Ga", 0.6667, 0.8333, 0.4771], ["Ga", 0.5, 0.0, 0.4771], ["Ga", 0.6667, 0.3333, 0.4771], ["Ga", 0.8333, 0.6667, 0.4771], ["Ga", 0.8333, 0.1667, 0.4771], ["N", 0.1667, 0.6667, 0.4638], ["N", 0.3333, 1.0, 0.4638], ["N", 0.1667, 0.1667, 0.4638], ["N", 0.3333, 0.5, 0.4638], ["N", 0.5, 0.8333, 0.4638], ["N", 0.5, 0.3333, 0.4638], ["N", 0.6667, 0.6667, 0.4638], ["N", 0.8333, 1.0, 0.4638], ["N", 0.6667, 0.1667, 0.4638], ["N", 0.8333, 0.5, 0.4638], ["N", 0.0, 0.8333, 0.4638], ["N", 1.0, 0.3333, 0.4638], ["Ga", 0.1667, 0.6667, 0.4229], ["Ga", 0.3333, 1.0, 0.4229], ["Ga", 0.1667, 0.1667, 0.4229], ["Ga", 0.3333, 0.5, 0.4229], ["Ga", 0.5, 0.8333, 0.4229], ["Ga", 0.5, 0.3333, 0.4229], ["Ga", 0.6667, 0.6667, 0.4229], ["Ga", 0.8333, 1.0, 0.4229], ["Ga", 0.6667, 0.1667, 0.4229], ["Ga", 0.8333, 0.5, 0.4229], ["Ga", 0.0, 0.8333, 0.4229], ["Ga", 1.0, 0.3333, 0.4229], ["N", 0.0, 0.5, 0.4096], ["N", 0.1667, 0.8333, 0.4096], ["N", 0.0, 0.0, 0.4096], ["N", 0.1667, 0.3333, 0.4096], ["N", 0.3333, 0.6667, 0.4096], ["N", 0.3333, 0.1667, 0.4096], ["N", 0.5, 0.5, 0.4096], ["N", 0.6667, 0.8333, 0.4096], ["N", 0.5, 0.0, 0.4096], ["N", 0.6667, 0.3333, 0.4096], ["N", 0.8333, 0.6667, 0.4096], ["N", 0.8333, 0.1667, 0.4096], ["Ga", 0.0, 0.5, 0.3687], ["Ga", 0.1667, 0.8333, 0.3687], ["Ga", 0.0, 0.0, 0.3687], ["Ga", 0.1667, 0.3333, 0.3687], ["Ga", 0.3333, 0.6667, 0.3687], ["Ga", 0.3333, 0.1667, 0.3687], ["Ga", 0.5, 0.5, 0.3687], ["Ga", 0.6667, 0.8333, 0.3687], ["Ga", 0.5, 0.0, 0.3687], ["Ga", 0.6667, 0.3333, 0.3687], ["Ga", 0.8333, 0.6667, 0.3687], ["Ga", 0.8333, 0.1667, 0.3687], ["N", 0.1667, 0.6667, 0.3554], ["N", 0.3333, 1.0, 0.3554], ["N", 0.1667, 0.1667, 0.3554], ["N", 0.3333, 0.5, 0.3554], ["N", 0.5, 0.8333, 0.3554], ["N", 0.5, 0.3333, 0.3554], ["N", 0.6667, 0.6667, 0.3554], ["N", 0.8333, 1.0, 0.3554], ["N", 0.6667, 0.1667, 0.3554], ["N", 0.8333, 0.5, 0.3554], ["N", 0.0, 0.8333, 0.3554], ["N", 1.0, 0.3333, 0.3554], ["H", 0.3333, 1.0, 0.3341], ["H", 0.1667, 0.1667, 0.3341], ["H", 0.3333, 0.5, 0.3341], ["H", 0.5, 0.8333, 0.3341], ["H", 0.6667, 0.6667, 0.3341], ["H", 0.6667, 0.1667, 0.3341], ["H", 0.8333, 0.5, 0.3341], ["H", 0.0, 0.8333, 0.3341], ["H", 1.0, 0.3333, 0.3341], ["Ga", 0.0052, 0.5117, 1.0], ["Ga", 0.1647, 0.8367, 0.9982], ["Ga", 0.0014, 0.9899, 0.997], ["Ga", 0.1615, 0.3281, 0.0024], ["Ga", 0.3351, 0.6698, 0.0012], ["Ga", 0.333, 0.1719, 0.0007], ["Ga", 0.5094, 0.5058, 0.0039], ["Ga", 0.6819, 0.8379, 0.9997], ["Ga", 0.5047, 0.0011, 0.9975], ["Ga", 0.664, 0.3375, 0.0012], ["Ga", 0.8097, 0.6692, 0.9965], ["Ga", 0.8355, 0.1739, 0.0034], ["N", 0.1708, 0.673, 0.0147], ["N", 0.3363, 0.003, 0.0111], ["N", 0.1652, 0.1666, 0.0144], ["N", 0.333, 0.498, 0.012], ["N", 0.5082, 0.836, 0.0117], ["N", 0.499, 0.3323, 0.0158], ["N", 0.6643, 0.6753, 0.0175], ["N", 0.8429, 0.01, 0.0125], ["N", 0.668, 0.1711, 0.0139], ["N", 0.8332, 0.5071, 0.0109], ["N", 0.9936, 0.8236, 0.0124], ["N", 0.003, 0.3425, 0.0136], ["Ga", 0.1669, 0.6681, 0.0544], ["Ga", 0.3335, 0.9998, 0.053], ["Ga", 0.1662, 0.1656, 0.0544], ["Ga", 0.3334, 0.4999, 0.0541], ["Ga", 0.5023, 0.8342, 0.0533], ["Ga", 0.4996, 0.3322, 0.0553], ["Ga", 0.668, 0.6684, 0.0561], ["Ga", 0.8353, 0.0004, 0.0538], ["Ga", 0.6657, 0.1669, 0.0544], ["Ga", 0.8335, 0.5024, 0.0529], ["Ga", 0.9989, 0.8313, 0.053], ["Ga", 0.0007, 0.3354, 0.0547], ["N", 0.0, 0.5, 0.0676], ["N", 0.1667, 0.8333, 0.0676], ["N", 0.0, 0.0, 0.0676], ["N", 0.1667, 0.3333, 0.0676], ["N", 0.3333, 0.6667, 0.0676], ["N", 0.3333, 0.1667, 0.0676], ["N", 0.5, 0.5, 0.0676], ["N", 0.6667, 0.8333, 0.0676], ["N", 0.5, 0.0, 0.0676], ["N", 0.6667, 0.3333, 0.0676], ["N", 0.8333, 0.6667, 0.0676], ["N", 0.8333, 0.1667, 0.0676], ["Ga", 0.0, 0.5, 0.1084], ["Ga", 0.1667, 0.8333, 0.1084], ["Ga", 0.0, 0.0, 0.1084], ["Ga", 0.1667, 0.3333, 0.1084], ["Ga", 0.3333, 0.6667, 0.1084], ["Ga", 0.3333, 0.1667, 0.1084], ["Ga", 0.5, 0.5, 0.1084], ["Ga", 0.6667, 0.8333, 0.1084], ["Ga", 0.5, 0.0, 0.1084], ["Ga", 0.6667, 0.3333, 0.1084], ["Ga", 0.8333, 0.6667, 0.1084], ["Ga", 0.8333, 0.1667, 0.1084], ["N", 0.1667, 0.6667, 0.1218], ["N", 0.3333, 1.0, 0.1218], ["N", 0.1667, 0.1667, 0.1218], ["N", 0.3333, 0.5, 0.1218], ["N", 0.5, 0.8333, 0.1218], ["N", 0.5, 0.3333, 0.1218], ["N", 0.6667, 0.6667, 0.1218], ["N", 0.8333, 1.0, 0.1218], ["N", 0.6667, 0.1667, 0.1218], ["N", 0.8333, 0.5, 0.1218], ["N", 0.0, 0.8333, 0.1218], ["N", 1.0, 0.3333, 0.1218], ["Ga", 0.1667, 0.6667, 0.1626], ["Ga", 0.3333, 1.0, 0.1626], ["Ga", 0.1667, 0.1667, 0.1626], ["Ga", 0.3333, 0.5, 0.1626], ["Ga", 0.5, 0.8333, 0.1626], ["Ga", 0.5, 0.3333, 0.1626], ["Ga", 0.6667, 0.6667, 0.1626], ["Ga", 0.8333, 1.0, 0.1626], ["Ga", 0.6667, 0.1667, 0.1626], ["Ga", 0.8333, 0.5, 0.1626], ["Ga", 0.0, 0.8333, 0.1626], ["Ga", 1.0, 0.3333, 0.1626], ["N", 0.0, 0.5, 0.176], ["N", 0.1667, 0.8333, 0.176], ["N", 0.0, 0.0, 0.176], ["N", 0.1667, 0.3333, 0.176], ["N", 0.3333, 0.6667, 0.176], ["N", 0.3333, 0.1667, 0.176], ["N", 0.5, 0.5, 0.176], ["N", 0.6667, 0.8333, 0.176], ["N", 0.5, 0.0, 0.176], ["N", 0.6667, 0.3333, 0.176], ["N", 0.8333, 0.6667, 0.176], ["N", 0.8333, 0.1667, 0.176], ["Ga", 0.0, 0.5, 0.2168], ["Ga", 0.1667, 0.8333, 0.2168], ["Ga", 0.0, 0.0, 0.2168], ["Ga", 0.1667, 0.3333, 0.2168], ["Ga", 0.3333, 0.6667, 0.2168], ["Ga", 0.3333, 0.1667, 0.2168], ["Ga", 0.5, 0.5, 0.2168], ["Ga", 0.6667, 0.8333, 0.2168], ["Ga", 0.5, 0.0, 0.2168], ["Ga", 0.6667, 0.3333, 0.2168], ["Ga", 0.8333, 0.6667, 0.2168], ["Ga", 0.8333, 0.1667, 0.2168], ["N", 0.1667, 0.6667, 0.2301], ["N", 0.3333, 1.0, 0.2301], ["N", 0.1667, 0.1667, 0.2301], ["N", 0.3333, 0.5, 0.2301], ["N", 0.5, 0.8333, 0.2301], ["N", 0.5, 0.3333, 0.2301], ["N", 0.6667, 0.6667, 0.2301], ["N", 0.8333, 1.0, 0.2301], ["N", 0.6667, 0.1667, 0.2301], ["N", 0.8333, 0.5, 0.2301], ["N", 0.0, 0.8333, 0.2301], ["N", 1.0, 0.3333, 0.2301], ["H", 0.3333, 1.0, 0.2514], ["H", 0.1667, 0.1667, 0.2514], ["H", 0.3333, 0.5, 0.2514], ["H", 0.5, 0.8333, 0.2514], ["H", 0.6667, 0.6667, 0.2514], ["H", 0.6667, 0.1667, 0.2514], ["H", 0.8333, 0.5, 0.2514], ["H", 0.0, 0.8333, 0.2514], ["H", 1.0, 0.3333, 0.2514], ["O", 0.5521, 0.2158, 0.8296], ["O", 0.5477, 0.5854, 0.8786], ["O", 0.8593, 0.5201, 0.8272], ["P", 0.1488, 0.5549, 0.8442], ["P", 0.1802, 0.664, 0.951], ["Al", 0.4656, 0.0467, 0.812], ["Al", 0.3207, 0.6998, 0.894], ["O", 0.2063, 0.1785, 0.9127], ["O", 0.4046, 0.2586, 0.7647], ["O", 0.0721, 0.4056, 0.718], ["P", 0.7179, 0.2166, 0.8844], ["Al", 0.3912, 0.2108, 0.8355], ["O", 0.6543, 0.9821, 0.74], ["Al", 0.4879, 0.6712, 0.8568], ["O", 0.5118, 0.1032, 0.7772], ["O", 0.5878, 0.7942, 0.6252], ["O", 0.2978, 0.5991, 0.8573], ["P", 0.67, 0.1823, 0.6339], ["Al", 0.9288, 0.6896, 0.8195], ["O", 0.3456, 0.3076, 0.6759], ["O", 0.5004, 0.8012, 0.8802], ["O", 0.8407, 0.1954, 0.8756], ["O", 0.7914, 0.2704, 0.8047], ["O", 0.3073, 0.6587, 0.9633], ["O", 0.3604, 0.9199, 0.7383], ["P", 0.3187, 0.2734, 0.7074], ["O", 0.6215, 0.5294, 0.973], ["O", 0.7896, 0.7163, 0.8114], ["O", 0.8026, 0.8208, 0.9707], ["O", 0.6259, 0.4705, 0.6737], ["O", 0.965, 0.0573, 0.622], ["O", 0.2999, 0.8459, 0.876], ["Al", 0.031, 0.2479, 0.7013], ["O", 0.0444, 0.6216, 0.6183], ["Al", 0.6818, 0.2572, 0.7758], ["Al", 0.1946, 0.779, 0.7286], ["O", 0.0013, 0.3052, 0.9206], ["O", 0.0415, 0.7721, 0.7909], ["O", 0.0175, 0.8043, 0.8497], ["O", 0.6758, 0.2189, 0.6647], ["O", 0.5014, 0.4512, 0.9216], ["O", 0.4963, 0.9197, 0.6931], ["Al", 0.4783, 0.9294, 0.8639], ["Al", 0.5324, 0.3847, 0.9516], ["O", 0.8513, 0.1455, 0.7085], ["Al", 0.7341, 0.3523, 0.8308], ["O", 0.8449, 0.2149, 0.9629], ["O", 0.7427, 0.2379, 0.7431], ["O", 0.0431, 0.5341, 0.9615], ["Al", 0.8037, 0.8453, 0.933], ["P", 0.1908, 0.1885, 0.881], ["Al", 0.1926, 0.1567, 0.9479], ["O", 0.152, 0.6249, 0.7444], ["O", 0.8364, 0.6541, 0.624], ["O", 0.0212, 0.2238, 0.6643], ["O", 0.4572, 0.6141, 0.6633], ["O", 0.5557, 0.0183, 0.9612], ["O", 0.3036, 0.0204, 0.83], ["O", 0.7957, 0.1725, 0.6238], ["O", 0.3319, 0.9755, 0.6652], ["P", 0.077, 0.1638, 0.6426], ["P", 0.7313, 0.8051, 0.8224], ["O", 0.6307, 0.3033, 0.9621], ["O", 0.0829, 0.0485, 0.8696], ["Al", 0.0121, 0.3252, 0.8839], ["O", 0.2237, 0.0005, 0.7725], ["O", 0.1835, 0.2868, 0.6243], ["O", 0.109, 0.0054, 0.9665], ["P", 0.5141, 0.5873, 0.9098], ["O", 0.8938, 0.5255, 0.6604], ["Al", 0.916, 0.0421, 0.7858], ["O", 0.0486, 0.7869, 0.654], ["P", 0.1174, 0.4739, 0.7471], ["P", 0.9508, 0.1971, 0.9432], ["Al", 0.1834, 0.9608, 0.6489], ["O", 0.332, 0.6105, 0.6191], ["O", 0.1904, 0.6662, 0.9195], ["O", 0.6264, 0.7159, 0.9255], ["O", 0.2105, 0.9869, 0.6128], ["O", 0.3595, 0.2554, 0.9637], ["O", 0.1474, 0.297, 0.8751], ["P", 0.7825, 0.1245, 0.7371], ["P", 0.0742, 0.8823, 0.7682], ["O", 0.7323, 0.3405, 0.8684], ["P", 0.4473, 0.6998, 0.6399], ["O", 0.0067, 0.1815, 0.8071], ["O", 0.2404, 0.4626, 0.7582], ["O", 0.5109, 0.5176, 0.7728], ["O", 0.7955, 0.8622, 0.8516], ["Al", 0.4879, 0.8675, 0.7293], ["O", 0.0569, 0.4915, 0.8707], ["O", 0.4889, 0.9255, 0.8287], ["O", 0.1058, 0.4466, 0.822], ["O", 0.0005, 0.4066, 0.7686], ["O", 0.1603, 0.2121, 0.7126], ["O", 0.0845, 0.2355, 0.9616], ["O", 0.373, 0.583, 0.9118], ["O", 0.4045, 0.4167, 0.7212], ["O", 0.3552, 0.1613, 0.7167], ["Al", 0.4137, 0.5405, 0.7457], ["O", 0.3328, 0.236, 0.8675], ["O", 0.4276, 0.3502, 0.8128], ["O", 0.0666, 0.8195, 0.7389], ["O", 0.1345, 0.0812, 0.6578], ["O", 0.534, 0.0606, 0.6224], ["O", 0.4863, 0.4492, 0.6236], ["O", 0.5776, 0.0855, 0.8807], ["Al", 0.6701, 0.1796, 0.9485], ["O", 0.2331, 0.7576, 0.6931], ["P", 0.362, 0.8653, 0.6771], ["Al", 0.9748, 0.3145, 0.8001], ["Al", 0.7151, 0.3996, 0.6612], ["O", 0.454, 0.7023, 0.7344], ["O", 0.7272, 0.2469, 0.9158], ["Al", 0.3743, 0.0912, 0.7512], ["P", 0.9547, 0.6473, 0.6399], ["O", 0.3846, 0.7941, 0.6504], ["O", 0.759, 0.9222, 0.8023], ["O", 0.6433, 0.392, 0.7842], ["O", 0.8988, 0.8371, 0.9061], ["O", 0.6853, 0.3266, 0.6223], ["O", 0.8774, 0.045, 0.9347], ["O", 0.157, 0.6878, 0.8332], ["Al", 0.9377, 0.877, 0.8716], ["Al", 0.1977, 0.8545, 0.8479], ["O", 0.9746, 0.939, 0.7697], ["P", 0.4959, 0.3808, 0.7833], ["Al", 0.4792, 0.4603, 0.6595], ["O", 0.5721, 0.7121, 0.8256], ["O", 0.1811, 0.7969, 0.9611], ["O", 0.8865, 0.1317, 0.7588]]}, "definitions": "The barrier for holes is the channel's valence edge less the insulator's, and that for electrons is the insulator's conduction edge less the channel's. By our own rule, the glass's valence edge passes over one filled level for every 20 anions, which in oxides usually puts it 0.2 to 0.7 eV under the highest, and with nitrogen can put it further. Its conduction edge passes over up to as many empty levels that are spread over fewer than ten atoms.", "run_times": ["r²SCAN and HSE06 on the channel's crystal (4 atoms): 11 s on 16 vCPUs (Intel Xeon).", "melt, quench and vibrations of the glass with PET-MAD, 6 runs (116 atoms): 2,844 to 3,034 s each on 4 vCPUs (AMD EPYC).", "r²SCAN relaxation of the glass in the DFT code, with no result: 338 s on 16 vCPUs (AMD EPYC).", "r²SCAN relaxation of the glass in the DFT code, 5 runs (116 atoms): 113 to 223 s each on 16 vCPUs (AMD EPYC).", "levels of the glass in the DFT code, once with HSE06 and twice with dielectric-dependent PBE0, 5 runs (116 atoms): 289 to 526 s each on 16 vCPUs (AMD EPYC, Intel Xeon).", "melt and quench of the insulator on the channel with PET-MAD, 10 runs (299 atoms): 737 to 2,264 s each on 16 vCPUs (AMD EPYC, Intel Xeon).", "r²SCAN relaxation of the stack in the DFT code, 10 runs (389 atoms): 384 to 886 s each on 16 vCPUs (AMD EPYC, Intel Xeon)."]}